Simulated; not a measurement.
{"formula": "La3Zn4Ga2", "space_group": "C2/m", "property": "plasma frequency and Fermi velocity", "method": {"name": "r²SCAN", "program": "The DFT code and BoltzTraP2 26.3.1", "known_error": "In our tests on 28 metals, its plasma frequencies missed the measured ones by 13% in the median and were mostly too high, most of all in the magnets Fe and FeSn, at 1.7 and 2.6 times the measured."}, "notes": ["BoltzTraP2 interpolated the bands from 2023 irreducible k-points. The sums over the Fermi surface are at 300 K, without spin–orbit coupling. The plasma frequency is Drude's, unscreened. All electrons are taken to have one mean free path λ, which isn't calculated. Correlations that make electrons heavier are left out.", "These are the figures of the magnetic order that is given, and can change much with that order."], "caution": "The crystal's structure or ground state is in some doubt; see the notes after the results.", "structure": {"cell": {"a": 11.102, "b": 4.519, "c": 8.802, "beta": 108.32}, "sites": [["La", "2a", 0, 0, 0], ["La", "4i", 0.3314, 0, 0.3329], ["Zn", "4i", 0.0574, 0, 0.3925], ["Zn", "4i", 0.2841, 0, 0.9519], ["Ga", "4i", 0.3934, 0, 0.7261]], "relaxed_in": "r²SCAN", "starting_structure": "a calculated one from the Alexandria database"}, "values": {"plasma_frequency_eV": 2.6, "rms_fermi_velocity_1e5_m_per_s": 3.21, "resistivity_times_mean_free_path_1e-16_ohm_m2": 26.0, "lowest_plasma_frequency_eV": 2.38, "highest_plasma_frequency_eV": 2.96, "resistivity_times_mean_free_path_along_best_axis_1e-16_ohm_m2": 20.7, "resistivity_times_mean_free_path_along_worst_axis_1e-16_ohm_m2": 30.6, "spin_polarisation_of_current_percent": 26}, "ground_state": {"method": "r²SCAN", "program": "dft", "energy_above_hull_meV_per_atom": 28, "magnetic_order": "ferromagnetic"}, "notes_on_the_results": {"notes": ["The plasma frequency is 2.96 eV at 13° from a, 2.41 along b and 2.38 at 13° from the normal to the ab plane, with a root mean square of 2.60.", "The resistivity times λ is 20.7 × 10⁻¹⁶ Ω m² at 3° from a, 29.3 at 3° from the normal to the ab plane and 30.6 along b, with a harmonic mean of 26.0.", "The mean plasma frequency is 2.06 eV for the majority spin and 1.57 eV for the minority spin, which add in squares. In these sums the two spins have 0.37 and 0.22 states per eV and atom, with root-mean-square velocities of 3.22 and 3.18 × 10⁵ m/s. With one relaxation time, the current's spin polarisation is 26%, in favour of the majority spin.", "The remaining notes are on the crystal's structure and ground state.", "DFT often gives a metal weak moments that the real one lacks, so this one's may not be real."]}, "run_times": {"this_property": ["r²SCAN single point with band energies, 8 runs (9 atoms, 480 k-points, spin-polarised): from 41 s (bands at 113 k-points) to 71 s (bands at 746 k-points) on 16 vCPUs (AMD EPYC), summing to 7.8 min.", "BoltzTraP2, band interpolation and Boltzmann transport, 4 runs (9 atoms, 15 bands): from 4 s (113 irreducible k-points) to 19 s (2,023 irreducible k-points) on 4 vCPUs (Intel Xeon), summing to 33 s.", "Together these used 2.1 vCPU-hours."]}}